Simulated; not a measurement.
{"material": "F-43m GaSb(110) on Pnma GeSe(001)", "family": "junctions of semiconductors and insulators", "design": {"substrate": "GeSe", "film": "GaSb", "fit": 1}, "method": "One abrupt interface between two stoichiometric slabs in vacuum, at 0 K, with the film strained to the substrate. Indices are on the axes of each space group's standard setting. Each crystal was relaxed beforehand in r²SCAN+rVV10 in VASP. The learned potential PET-MAD ranked its faces and endings, and with D3 chose the arrangement, and but for magnetic metals and some other magnets set the film's thinning and inner displacements and each slab's far face, which DFT holds as they are. r²SCAN+rVV10 in our DFT code (PAW, 480 eV, dipole correction) relaxed up to 6 Å on each side of the interface, and the same atoms of each slab alone, for up to three pairs of endings. The values are those of the pair with the highest work of separation less the cost of its two cuts, which is the potential's less what the bare slabs gain in DFT. Band edges are those of the unstrained bulk crystals in HSE06, plus any spin–orbit shift from r²SCAN in VASP, lined up by the atoms' potentials in each slab's middle, and followed to the interface along any field there.", "check_against_measurements": {"summary": "The valence offsets were compared with published measurements on 103 pairs, whatever face was measured, and the conduction offsets on 40, many of them derived from measured gaps. They were 0.91 and 0.93 eV off (root mean square). Half of the valence offsets were within 0.38 eV, but 19 missed by over 1 eV, and the worst by 3.9 eV. Sorted afterwards, those with a face that is said to be made neutral by a partly filled plane, or with a warning of a field, did no better than predicting no change, and those with a gap of over 6 eV were about 1.2 eV off. The work and the dipole are unchecked. About a fifth of the library was added after this comparison: most of its magnets, ordered alloys and semimetals, every crystal of over 24 atoms, and those with Pr, Nd or a noble gas.", "properties": {"valence offset": {"bar": "missed, with a mean error in a change of 0.92 eV, against a bar of 0.35 and 1.76 for predicting no change", "least_change_taken_as_resolved": "0.95 eV"}, "conduction offset": {"bar": "missed, with a mean error in a change of 0.70 eV, against a bar of 0.35 and 1.42 for predicting no change", "least_change_taken_as_resolved": "0.95 eV"}}}, "known_limit": "Our DFT code often warns that a k-mesh, which is shifted off Γ, lacks the crystal's symmetry. For 107 bulk crystals with that warning, the HSE06 gaps were within 0.1 eV of VASP's. Its effect on the slabs is untested.", "warnings": ["Nothing tests how far the two crystals would react in time, or whether this interface could be grown. Other faces, endings or oxygen contents can give very different values."], "caution": "Some of these results are doubtful; see the notes after them.", "substrate": {"formula": "GeSe", "space_group": "Pnma", "lattice_lengths_A": [10.904, 3.785, 4.571], "face": "(001)", "cells_in_the_ending": 1, "outer_planes_before_relaxing": "Ge, Se₂ at 1.8 Å, Ge at 2.3 Å", "on_the_relaxed_bare_face": "each element's outermost atom lies at a depth of 0.0 Å for Ge and 1.2 Å for Se", "hse06_gap_eV": 1.33, "r2scan_rvv10_gap_without_spin_orbit_coupling_eV": 1.04, "spin_orbit_coupling_included": true, "bare_ionisation_energy_eV": 4.86, "bare_electron_affinity_eV": 3.53}, "film": {"formula": "GaSb", "space_group": "F-43m", "lattice_lengths_A": [6.11, 6.11, 6.11], "face": "(110)", "cells_in_the_ending": 1, "outer_planes_before_relaxing": "GaSb, GaSb at 2.2 Å", "on_the_relaxed_bare_face": "each element's outermost atom lies at a depth of 0.0 Å for Sb and 0.7 Å for Ga", "note": "The lattice lengths are the unstrained crystal's, and the bare levels the strained film's.", "hse06_gap_eV": 0.61, "r2scan_rvv10_gap_without_spin_orbit_coupling_eV": 0.49, "spin_orbit_coupling_included": true, "bare_ionisation_energy_eV": 4.62, "bare_electron_affinity_eV": 4.01}, "fit": "3 cells of GaSb(110) on 2 of GeSe(001), with [1-1-2] along [010], in 82.6 Å² and 146 atoms; the film is strained by +3.0% and +1.2% in the plane and −0.9% along its normal", "values": {"valence_offset_eV": 0.16, "conduction_offset_eV": -0.56, "work_of_separation_J_per_m2": 0.38, "shortest_distance_across_A": 2.49, "interface_dipole_eV": -0.08, "alignment": "straddling (type I), with the lower conduction edge in GaSb and the higher valence edge in GaSb"}, "standard_errors": {}, "definitions": {"valence_offset_eV": "The film's valence edge less the substrate's.", "conduction_offset_eV": "The film's conduction edge less the substrate's.", "work_of_separation_J_per_m2": "The energy to part the interface into two relaxed slabs, with the film still strained.", "shortest_distance_across_A": "The shortest distance between an atom of the substrate and one of the film.", "interface_dipole_eV": "How far joining raises the film's levels against the substrate's, from where a common vacuum level puts them."}, "search": ["the learned potential PET-MAD, with D3's dispersion, relaxed 32 placings, and has a work of separation of 0.34 J/m² for this one", "GeSe ends, before relaxing and in one cell of its face, in Ge, Se₂ at 1.8 Å, Ge at 2.3 Å", "GaSb ends, before relaxing and in one cell of its face, in GaSb, GaSb at 2.2 Å"], "other_endings": [], "bonding": "shortest distance across 2.49 Å (Ga–Ge, the film's atom first); contacts within 1.17 times their covalent radii and 0.7 Å of both atoms' shortest: Ga–Ge 1.2 per nm² at 2.49 Å, Sb–Ge 1.2 per nm² at 2.70 Å", "structure": {"cell_A": [[7.571, 0.0, 0.0], [0.0, 10.904, 0.0], [0.0, 0.0, 60.48]], "symbols": "Ge Se Se Ge Ge Se Se Ge Ge Se Se Ge Ge Se Se Ge Ge Se Se Ge Ge Se Se Ge Ge Se Se Ge Ge Se Se Ge Ge Se Se Ge Ge Se Se Ge Ge Se Se Ge Ge Se Se Ge Ge Se Se Ge Ge Se Se Ge Ge Se Se Ge Ge Se Se Ge Ge Se Se Ge Ge Se Se Ge Ge Se Se Ge Ge Se Se Ge Ga Sb Ga Sb Ga Sb Ga Sb Ga Sb Ga Sb Ga Sb Ga Sb Ga Sb Ga Sb Ga Sb Ga Sb Ga Sb Ga Sb Ga Sb Ga Sb Ga Sb Ga Sb Ga Sb Ga Sb Ga Sb Ga Sb Ga Sb Ga Sb Ga Sb Ga Sb Ga Sb Ga Sb Ga Sb Ga Sb Ga Sb Ga Sb Ga Sb", "substrate_atoms": 80, "positions_from_the_learned_potential_A": [[2.84, 0.51, 6.92], [0.95, 1.53, 8.28], [2.84, 9.2, 8.2], [0.94, 4.1, 8.75], [0.94, 9.58, 9.88], [2.84, 3.81, 10.42], [0.95, 7.09, 10.5], [2.84, 1.29, 11.07], [2.84, 6.82, 12.19], [0.95, 1.61, 12.76], [2.84, 9.29, 12.86], [0.95, 4.11, 13.34], [0.95, 9.56, 14.56], [2.84, 3.84, 15.04], [0.95, 7.06, 15.14], [2.84, 1.34, 15.62], [2.84, 6.8, 16.85], [0.95, 1.61, 17.33], [2.84, 9.29, 17.43], [0.95, 4.11, 17.91], [0.95, 9.56, 19.13], [2.84, 3.84, 19.61], [0.95, 7.06, 19.72], [2.84, 1.34, 20.2], [2.84, 6.8, 21.42], [0.95, 1.61, 21.9], [2.84, 9.29, 22.0], [0.95, 4.11, 22.48], [0.95, 9.56, 23.7], [2.84, 3.84, 24.18], [0.95, 7.06, 24.25], [2.83, 1.35, 24.82], [2.83, 6.76, 25.94], [0.98, 1.61, 26.56], [2.81, 9.29, 26.52], [0.83, 4.09, 27.25], [0.98, 9.59, 28.23], [2.87, 3.81, 28.9], [0.87, 7.02, 28.81], [2.88, 6.07, 29.85], [6.62, 0.51, 6.92], [4.73, 1.53, 8.28], [6.62, 9.2, 8.2], [4.73, 4.1, 8.75], [4.73, 9.58, 9.88], [6.62, 3.81, 10.42], [4.73, 7.09, 10.5], [6.62, 1.29, 11.07], [6.63, 6.82, 12.19], [4.73, 1.61, 12.76], [6.62, 9.29, 12.86], [4.73, 4.11, 13.34], [4.73, 9.56, 14.56], [6.62, 3.84, 15.04], [4.73, 7.06, 15.14], [6.62, 1.34, 15.62], [6.62, 6.8, 16.85], [4.73, 1.61, 17.33], [6.62, 9.29, 17.43], [4.73, 4.11, 17.91], [4.73, 9.56, 19.13], [6.62, 3.84, 19.61], [4.73, 7.06, 19.72], [6.62, 1.34, 20.2], [6.62, 6.8, 21.42], [4.73, 1.61, 21.9], [6.62, 9.29, 22.0], [4.73, 4.11, 22.48], [4.73, 9.56, 23.7], [6.62, 3.84, 24.18], [4.73, 7.06, 24.28], [6.63, 1.36, 24.88], [6.64, 6.73, 25.95], [4.69, 1.62, 26.53], [6.65, 9.26, 26.58], [4.83, 4.1, 27.19], [4.67, 9.66, 28.2], [6.58, 3.6, 28.84], [4.8, 7.09, 28.67], [6.55, 7.67, 30.43], [1.16, 10.41, 52.8], [0.93, 2.04, 53.56], [2.04, 2.86, 51.26], [4.55, 1.92, 51.16], [5.86, 2.88, 49.04], [0.8, 1.95, 49.06], [2.06, 2.87, 46.91], [2.05, 5.57, 46.9], [5.85, 2.87, 44.77], [0.78, 1.94, 44.77], [2.06, 2.87, 42.63], [2.05, 5.57, 42.63], [5.85, 2.87, 40.49], [0.78, 1.94, 40.49], [2.06, 2.87, 38.35], [2.05, 5.57, 38.35], [5.86, 2.85, 36.19], [0.81, 1.94, 36.18], [2.02, 2.81, 33.93], [2.02, 5.53, 34.12], [6.28, 2.94, 32.23], [1.04, 1.94, 31.59], [3.68, 6.77, 52.8], [3.46, 9.31, 53.56], [4.56, 10.13, 51.26], [7.07, 9.19, 51.16], [0.81, 10.15, 49.04], [3.33, 9.22, 49.06], [4.59, 10.14, 46.91], [4.57, 1.94, 46.9], [0.8, 10.14, 44.77], [3.31, 9.21, 44.77], [4.59, 10.14, 42.63], [4.57, 1.94, 42.63], [0.8, 10.14, 40.49], [3.31, 9.21, 40.49], [4.59, 10.14, 38.35], [4.57, 1.94, 38.35], [0.81, 10.15, 36.22], [3.32, 9.22, 36.18], [4.53, 10.13, 33.96], [4.58, 1.94, 34.01], [1.11, 10.3, 32.35], [3.45, 9.29, 31.69], [6.21, 3.14, 52.8], [5.98, 5.68, 53.56], [7.08, 6.49, 51.26], [2.02, 5.56, 51.16], [3.33, 6.51, 49.04], [5.85, 5.58, 49.06], [7.11, 6.5, 46.91], [7.09, 9.21, 46.9], [3.32, 6.5, 44.77], [5.83, 5.57, 44.77], [7.11, 6.5, 42.63], [7.09, 9.21, 42.63], [3.32, 6.5, 40.49], [5.83, 5.57, 40.49], [7.11, 6.5, 38.35], [7.09, 9.21, 38.35], [3.33, 6.51, 36.22], [5.82, 5.56, 36.25], [7.14, 6.53, 34.17], [7.06, 9.21, 34.11], [3.4, 6.68, 32.22], [5.89, 5.61, 32.05]], "relaxed_positions_A": [[2.84, 0.51, 6.92], [0.95, 1.53, 8.28], [2.84, 9.2, 8.2], [0.94, 4.1, 8.75], [0.94, 9.58, 9.88], [2.84, 3.81, 10.42], [0.95, 7.09, 10.5], [2.84, 1.29, 11.07], [2.84, 6.82, 12.19], [0.95, 1.61, 12.76], [2.84, 9.29, 12.86], [0.95, 4.11, 13.34], [0.95, 9.56, 14.56], [2.84, 3.84, 15.04], [0.95, 7.06, 15.14], [2.84, 1.34, 15.62], [2.84, 6.8, 16.85], [0.95, 1.61, 17.33], [2.84, 9.29, 17.43], [0.95, 4.11, 17.91], [0.95, 9.56, 19.13], [2.84, 3.84, 19.61], [0.95, 7.06, 19.72], [2.84, 1.34, 20.2], [2.84, 6.8, 21.42], [0.95, 1.61, 21.9], [2.84, 9.29, 22.0], [0.95, 4.11, 22.48], [0.95, 9.56, 23.7], [2.84, 3.84, 24.18], [0.96, 7.05, 24.25], [2.82, 1.36, 24.81], [2.83, 6.77, 25.96], [0.99, 1.61, 26.57], [2.81, 9.31, 26.51], [0.79, 4.06, 27.31], [0.97, 9.59, 28.23], [2.87, 3.82, 28.91], [0.85, 6.99, 28.78], [2.86, 6.08, 29.86], [6.62, 0.51, 6.92], [4.73, 1.53, 8.28], [6.62, 9.2, 8.2], [4.73, 4.1, 8.75], [4.73, 9.58, 9.88], [6.62, 3.81, 10.42], [4.73, 7.09, 10.5], [6.62, 1.29, 11.07], [6.63, 6.82, 12.19], [4.73, 1.61, 12.76], [6.62, 9.29, 12.86], [4.73, 4.11, 13.34], [4.73, 9.56, 14.56], [6.62, 3.84, 15.04], [4.73, 7.06, 15.14], [6.62, 1.34, 15.62], [6.62, 6.8, 16.85], [4.73, 1.61, 17.33], [6.62, 9.29, 17.43], [4.73, 4.11, 17.91], [4.73, 9.56, 19.13], [6.62, 3.84, 19.61], [4.73, 7.06, 19.72], [6.62, 1.34, 20.2], [6.62, 6.8, 21.42], [4.73, 1.61, 21.9], [6.62, 9.29, 22.0], [4.73, 4.11, 22.48], [4.73, 9.56, 23.7], [6.62, 3.84, 24.18], [4.72, 7.05, 24.28], [6.63, 1.36, 24.89], [6.64, 6.7, 25.93], [4.68, 1.62, 26.54], [6.65, 9.27, 26.56], [4.83, 4.1, 27.22], [4.69, 9.66, 28.2], [6.54, 3.55, 28.94], [4.8, 7.07, 28.66], [6.56, 7.69, 30.39], [1.18, 10.41, 52.77], [0.96, 2.04, 53.53], [2.06, 2.86, 51.23], [4.57, 1.92, 51.13], [5.88, 2.88, 49.01], [0.82, 1.95, 49.03], [2.08, 2.87, 46.88], [2.07, 5.57, 46.88], [5.87, 2.87, 44.74], [0.81, 1.94, 44.74], [2.08, 2.87, 42.6], [2.07, 5.57, 42.6], [5.87, 2.87, 40.46], [0.81, 1.94, 40.46], [2.08, 2.87, 38.32], [2.07, 5.57, 38.32], [5.87, 2.85, 36.16], [0.83, 1.95, 36.16], [2.05, 2.81, 33.94], [2.04, 5.52, 34.11], [6.27, 2.98, 32.09], [1.06, 1.96, 31.59], [3.7, 6.77, 52.77], [3.48, 9.31, 53.53], [4.58, 10.13, 51.23], [7.09, 9.19, 51.13], [0.83, 10.15, 49.01], [3.35, 9.22, 49.03], [4.61, 10.14, 46.88], [4.59, 1.94, 46.88], [0.82, 10.14, 44.74], [3.33, 9.21, 44.74], [4.61, 10.14, 42.6], [4.59, 1.94, 42.6], [0.82, 10.14, 40.46], [3.33, 9.21, 40.46], [4.61, 10.14, 38.32], [4.59, 1.94, 38.32], [0.82, 10.16, 36.2], [3.34, 9.22, 36.16], [4.54, 10.15, 33.96], [4.6, 1.95, 33.96], [1.13, 10.33, 32.38], [3.45, 9.29, 31.69], [6.23, 3.14, 52.77], [6.0, 5.68, 53.53], [7.11, 6.49, 51.23], [2.04, 5.56, 51.13], [3.35, 6.51, 49.01], [5.87, 5.58, 49.03], [7.13, 6.5, 46.88], [7.11, 9.21, 46.88], [3.34, 6.5, 44.74], [5.85, 5.57, 44.74], [7.13, 6.5, 42.6], [7.11, 9.21, 42.6], [3.34, 6.5, 40.46], [5.85, 5.57, 40.46], [7.13, 6.5, 38.32], [7.11, 9.21, 38.32], [3.34, 6.51, 36.2], [5.84, 5.55, 36.23], [7.14, 6.52, 34.17], [7.06, 9.2, 34.09], [3.4, 6.68, 32.21], [5.89, 5.65, 32.03]], "largest_force_eV_per_A": 0.053}, "notes_on_the_results": {"warnings": ["The calculated cell of GeSe differs in shape from its measured one by over 5%, so the fit and the strains may not be the real crystal's."]}, "run_times": ["structure search with the learned potential PET-MAD and D3 (146 atoms): 201 s on 16 vCPUs (Intel Xeon).", "r²SCAN+rVV10 potentials and edges of a bulk crystal in our DFT code, 2 runs (2 to 8 atoms): 4 to 7 s each on 16 vCPUs (AMD EPYC).", "HSE06 band edges of a bulk crystal in our DFT code, 2 runs (2 to 8 atoms): 8 to 10 s each on 16 vCPUs (AMD EPYC).", "r²SCAN+rVV10 relaxation of a slab in our DFT code, 3 runs (66 to 146 atoms): 52 to 253 s each on 16 vCPUs (AMD EPYC).", "r²SCAN+rVV10 single point of a slab in our DFT code, 3 runs (66 to 146 atoms): 50 to 219 s each on 16 vCPUs (AMD EPYC, Intel Xeon)."]}